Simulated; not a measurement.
{"formula": "Ag3CoPd3O8", "space_group": "C2/m", "property": "Bader charges", "method": {"name": "r²SCAN+U (U = 2.3 eV on Co), with Bader's analysis of the density", "program": "our DFT code", "known_error": "In our tests on over 100 crystals, our DFT code's and VASP's mean charges of an element differed by 0.01 e in the median, and by about 0.3 e at most, in perchlorates, where our DFT code's match a calculation with all the electrons."}, "notes": ["Sites are numbered by element in the order of the structure's list, and are given only where an element's atoms differ by 0.05 e or more.", "A Bader charge is not an oxidation state: in a salt it's usually smaller, and in an alloy it also counts how the atoms share the space.", "Our own script averages the atoms' charges, and gives any maximum of the density on a bond between two like atoms of a non-metal or metalloid to those atoms.", "Electrons between the atoms, as in an electride, count as an atom's unless the density has a maximum there.", "The remaining notes are on the crystal's structure and ground state.", "r²SCAN+U can choose the wrong magnetic order, or give one to a crystal that really has none."], "caution": "The crystal's structure or ground state is in some doubt; see the notes after the results.", "values": {"mean_charges_e": {"Ag": 0.7, "Co": 1.5, "Pd": 1.27, "O": -0.92}, "charges_of_unlike_sites_e": {"Pd1": 1.33, "Pd2": 1.23, "O1": -0.96, "O2": -0.9, "O3": -0.92}, "mean_basin_volumes_Å3": {"Ag": 17.7, "Co": 7.1, "Pd": 12.2, "O": 10.8}}, "structure": {"cell": {"a": 10.578, "b": 6.053, "c": 6.413, "beta": 116.08}, "sites": [["Ag", "2a", 0, 0, 0], ["Ag", "4e", 0.25, 0.25, 0], ["Co", "2c", 0, 0, 0.5], ["Pd", "2d", 0, 0.5, 0.5], ["Pd", "4f", 0.25, 0.25, 0.5], ["O", "4i", 0.1976, 0, 0.7084], ["O", "4i", 0.2878, 0, 0.3236], ["O", "8j", 0.0356, 0.2299, 0.3274]], "relaxed_in": "r²SCAN+U (U = 2.3 eV on Co)", "starting_structure": "a calculated one from the Alexandria database"}, "ground_state": {"method": "r²SCAN+U", "program": "our DFT code", "energy_above_hull_meV_per_atom": 123, "magnetic_order": "ferromagnetic"}, "notes_on_the_results": {"notes": ["The remaining notes are on the crystal's structure and ground state.", "The crystal comes out as a metal with its U, which suits insulators: a U favours moments, and an order of charges or orbitals that would open a gap can be missed."]}, "run_times": {"this_property": ["Our DFT code, r²SCAN+U single point with Bader charges (15 atoms, 448 k-points, spin-polarised): 2.9 min on 16 vCPUs (Intel Xeon)."]}}